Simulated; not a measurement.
{"formula": "Li4Ir2GaSi", "space_group": "P-4m2", "property": "optical response and colour of a metal", "method": {"name": "r²SCAN", "program": "dft", "known_error": "In our tests on 21 metals, its reflectance near 633 nm missed the measured one by 4 percentage points in the median, but by 19 to 28 in copper, TiN and AuAl₂, and in an earlier test by 38 in VN."}, "notes": ["The spectrum is that of independent particles, without local fields or spin–orbit coupling. The free electrons' damping isn't calculated, but taken as 0.1 eV. The transitions between bands are smeared by 0.1 eV, and their lifetimes, which would smooth peaks and dips, are left out.", "A reflectance is a flat surface's at normal incidence, and the colour is that of its mirror reflection in daylight. They and ε are means over polarisations. The film is free-standing and has that mean ε, and the sunlight is AM1.5G. The sphere is far smaller than the wavelength, and a value for a range is a mean over photon energy.", "The lowest plasmon is taken as the first energy at which ε₁ rises through zero with an ε₂ under 2, or under 5 if that zero is sharp. The strongest peak of energy loss can lie far higher. Over 8 eV ε₁ often grazes zero, so the plasmon can be many eV wide, and another zero could have counted. Its energy hasn't been tested against measurement."], "structure": {"cell": {"a": 4.137, "c": 5.888}, "sites": [["Li", "1a", 0, 0, 0], ["Li", "1c", 0.5, 0.5, 0.5], ["Li", "2g", 0, 0.5, 0.2508], ["Ir", "2g", 0, 0.5, 0.7309], ["Ga", "1b", 0.5, 0.5, 0], ["Si", "1d", 0, 0, 0.5]], "relaxed_in": "r²SCAN", "starting_structure": "a calculated one from the Open Quantum Materials Database"}, "values": {"unscreened_plasma_energy_of_free_electrons_eV": 6.47, "least_unscreened_plasma_energy_over_polarisations_eV": 6.24, "polarisation_of_plasmon_and_onset": "none, as they are those of the mean ε", "lowest_plasmon_eV": 17.76, "interband_onset_eV": null, "reflectance_percent": {"450 nm": 58, "550 nm": 62, "633 nm": 64, "650 nm": 65}, "permittivity_at_633_nm": {"ε1": -9.5, "ε2": 15}, "interband_ε2": {"0.5 eV": 65, "0.75 eV": 31, "1 eV": 35, "1.25 eV": 25, "1.5 eV": 17, "2 eV": 14, "3 eV": 9.6, "5 eV": 3.1}, "plasmonic_quality_−ε1/ε2_at_633_nm": 0.65, "colour_CIELAB": {"L*": 83, "a*": 1, "b*": 4, "C*": 4}, "sunlight_absorbed_by_an_opaque_piece_percent": 29, "daylight_through_a_10_nm_film_percent": 30, "width_of_hyperbolic_range_eV": 0.0, "absorption_of_a_small_sphere_in_water_um2_per_um3": {"400 to 700 nm": 21, "700 to 1350 nm": 3.8}, "mean_interband_ε2_from_800_to_2500_nm": 31}, "ground_state": {"method": "r²SCAN", "program": "dft", "energy_above_hull_meV_per_atom": 26, "magnetic_order": "none"}, "notes_on_the_results": {"notes": ["The free electrons' plasma energy is 6.47 eV (6.6 across c and 6.2 along c). The mean ε₁ first rises through zero at 5.44 eV, but with an ε₂ of 2.9 that is too damped to count as a plasmon. With such a loss a zero counts only if its width is under a fifth of its energy, and this one's width is 2.83 eV. The lowest zero that is sharp, or has little loss, is the plasmon at 17.76 eV.", "Up to 8 eV, the mean ε₂ of the transitions between bands has a local peak of 3.7 at 6.5 eV. It is already over 1 at 0.3 eV, the lowest energy that is looked at, so no onset is given. A clear window, in which it stays under 1 just above the plasmon, is looked for only where the plasmon lies under 5 eV.", "Between 0.5 and 5 eV, a small sphere of it in water absorbs with its most prominent peak at 4.36 eV, where its cross-section for each volume is 140 μm² per μm³ and ε is −2.9 + 3.1i. The sphere's plasmon needs ε₁ near −3.5 and a small ε₂."]}, "run_times": {"this_property": ["r²SCAN single point with independent-particle optics (8 atoms, 576 k-points, 78 bands, k·p interpolation between the k-points): 61 s on 4 vCPUs (Intel Xeon)."]}}